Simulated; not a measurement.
{"film": "amorphous In–Ga–Zn oxide (In:Ga:Zn = 2:1:2)", "defect": "an added O₂ molecule", "series": "O₂ molecules in amorphous In–Ga–Zn oxide (In:Ga:Zn = 2:1:2), from site to site", "method": "Plane-wave PAW DFT in our DFT code, at the one k-point (¼, ¼, ¼) and at the film's own fixed lattice. r²SCAN found the structures, with the middle of a smooth cutoff at 330 eV in the searches and then at 540 eV. HSE06, DD-PBE0 and HISS are single points at those structures, at 510 eV. DD-PBE0 has 1/ε∞ = 0.265 of exact exchange, by the film's calculated ε∞, and HISS is a double range-separated hybrid. An even number of electrons was relaxed without spin, and then tested for a lower magnetic state in r²SCAN, but not in the hybrids. \"HSE06, relaxed\" is no single point, but has each structure converged again in HSE06. At each charge DFT relaxed starting structures about the site. Where a first round of those gave a form of the wanted sort, with an even number of electrons, a learned potential proposed more. The lowest form of that sort was taken, which needn't be the lowest in the cell. Where hops were searched, it then settled, step by step, into any lower minimum that it reaches with its charge kept, either over less than 0.2 eV or, if that minimum is no hop away, by a way no higher than its lowest hop. The film wasn't annealed about it. The two added O stay bonded: as a molecule at 0, a superoxide at −1 and a peroxide at −2. Unlike other even forms, the molecule was relaxed with spin, as a triplet, and has to keep at least 1.4 of its spin of 2 on its own atoms. Two separate added O may lie lower, and so may the charge −4, as two oxide ions. The first starts lay within about 3.5 Å of the chosen O, and were followed wherever they relaxed to. No dispersion correction was added, which would lower a molecule's energy in the film. Its turning and rattling are treated as harmonic vibrations, which is crude in a wide void. A formation energy has the Fermi level at the same method's conduction edge, counts O from ½O₂ at rest, and has Kumagai and Oba's correction for a charge's images. A level (q/q′) is the Fermi level at which those charges' lowest forms tie. Unless they say otherwise, levels are counted from the same method's conduction edge in the perfect cell, with its atoms at rest, so a positive one is in the band. The valence edge is that cell's highest filled level, and a level under it means that the holes would rather be in the band. Two charges' forms may lie at different places, and what is calculated from both then includes the energy of that move. The edges are from a 2×2×2 mesh through Γ. Electrons that spread over more than a quarter of the atoms are the band's, and give no value. Atoms' charges and spins, lengths and harmonic wavenumbers are r²SCAN's, the last with all but the defect's own atoms held. A free energy adds the ideal gases, those atoms' modes and an O₂'s spin states, less the chosen O's three modes for each O of the film that those atoms include or replace, and no other change in the film's vibrations or edges. To see whether the glass itself had relaxed, each of r²SCAN's forms was undone and relaxed, which can miss a gain. A form one hop away wasn't, and may include one. It's the end of a hop that was recorded, and others may end lower. In, Ga and Zn count as bonded to O, F or N within 2.65, 2.35 and 2.5 Å, and to Cl within 0.35 more. Two anions are bonded within 2.1 Å, or 2.3 with Cl. A metal's count of O leaves out an added O₂. Its bond to O is broken or made if it passes that length by 0.15 Å on both sides. Coordinates are in Å from the middle of the defect's anions, or from the O that has most of a lone hole, as are a form's distances to the chosen site and to other forms. The film's change leaves out any atom that is added or taken out, with its bonds.", "film's_making": "The film is modelled by 7 cubic, periodic and stoichiometric cells of 161 atoms, with no surface and no hydrogen of their own. A learned potential cooled each from a melt, at 10 K/ps from 1,900 to 700 K, at no pressure. 1 more of this film's cells was dropped for beginning to crystallise. r²SCAN relaxed the cells to zero pressure, though a cube keeps a shear stress of about 1 GPa, and aged them: it put a vacancy (neutral, and +2) or a proton at each O, or a hydride beside each metal atom, relaxed, undid that and relaxed again, and kept any form that was over 0.04 eV lower with no O–O or metal–metal bond. A wider search can still find lower ones. A sputtered or ALD film isn't made so, and its structure may differ.", "known_errors": "At 30 sites of ten such defects in three compositions, r²SCAN's search was repeated with up to twice the starts and other random shakes. Of their 55 forms, 51 kept their energy within 0.05 eV. The other four differed by 0.3 to 0.5 eV (20 to 35% of r²SCAN's mean gap), two each way, so a search can miss a lower form. In cells four times as large, relaxed again in r²SCAN at the lower cutoff and with no new search, 55 formation energies moved by 0.13 eV, and 39 levels by 0.12 (root mean squares; both about 9% of that gap). Those of charged added O, of two holes and of two trapped electrons moved by up to 0.5. At the same structures, 16 r²SCAN levels differed in VASP by 0.04 eV, and 47 formation energies by 0.08 (root mean squares; 3 and 6% of that gap). From each method's conduction edge, 27 two-electron levels of added O, and of N, F or Cl in an O's place, lay on average 0.60 eV higher in r²SCAN than in the RPA with G₀W₀'s edge, and 0.42 higher in HSE06 (20 and 14% of G₀W₀'s gap). DD-PBE0's and HISS's differed from the RPA's by 2 and 4% of it (root mean squares).", "lab_check": "No energy or level of this defect in an amorphous film was compared with a measurement, so those and their trends with composition are unchecked. We found no sound measured energy of a peroxide of In, Ga or Zn. In crystals, the enthalpies of making Li₂O₂, SrO₂ and BaO₂ from their metals' oxides and O₂ were compared with measured ones, at 298 K and with r²SCAN's harmonic modes. HSE06's were too high by 0.29 eV for each added O (a root mean square; 49% of their size), which misses our bar of 0.2 eV, DD-PBE0's by 49%, HISS's by 41% and r²SCAN's by 27%. HSE06's changes between metals were off by 17% of the measured changes, within our bar of 50%. HSE06's gap of amorphous InGaZnO₄ is 21% under measured ones, and DD-PBE0's and HISS's are 8 to 9% over.", "cell": {"atoms": "In28 Ga14 Zn28 O91", "side_Å": 12.69, "film's_density_g/cm³": 6.03}, "site": "cell 7, site 152, an O that was chosen beside its cell's widest void", "cell's_gap_eV": {"r²SCAN": 1.11, "HSE06": 2.23, "DD-PBE0": 3.07, "HISS": 3.14, "HSE06, relaxed": 2.27}, "calculated_static_permittivity_in_the_correction": 13.2, "charges": [{"charge": "0", "starting_structures": "28", "it_is": "a triplet O₂ molecule", "bonds": ["O–O at 1.219 Å"], "its_anions": [{"atom": "O", "its_metals_(and_how_many_O_each_has)": "In at 2.57 Å (5 O)", "Bader_charge_e": -0.16, "spin": 0.81}, {"atom": "O", "its_metals_(and_how_many_O_each_has)": "none", "Bader_charge_e": -0.05, "spin": 0.91}], "from_the_chosen_site_Å": 2.25, "film's_change": {"furthest_move": "O by 0.43 Å"}, "its_own_atoms'_wavenumbers_cm⁻¹": [1461, 202, 184, 165, 132, 91], "formation_energy_eV": {"r²SCAN": 0.5, "HSE06": 1.0, "DD-PBE0": 0.98, "HISS": 0.91, "HSE06, relaxed": 0.92}, "to_add_for_a_free_energy_eV": {"against": "0.2 bar of O₂", "100 °C": 0.63, "250 °C": 0.86}}, {"charge": "−1", "starting_structures": "14", "it_is": "a superoxide ion", "bonds": ["O–O at 1.331 Å"], "its_anions": [{"atom": "O", "its_metals_(and_how_many_O_each_has)": "Zn at 2.17 Å (4 O), Zn at 2.44 Å (4 O)", "Bader_charge_e": -0.38, "spin": 0.47}, {"atom": "O", "its_metals_(and_how_many_O_each_has)": "In at 2.23 Å (5 O), In at 2.52 Å (4 O)", "Bader_charge_e": -0.46, "spin": 0.39}], "from_the_chosen_site_Å": 2.1, "film's_change": {"furthest_move": "O by 0.72 Å", "move_over_0.5_Å": "1 O"}, "its_own_atoms'_wavenumbers_cm⁻¹": [1137, 426, 277, 210, 169, 149], "highest_filled_Kohn–Sham_level,_where_it's_over_the_valence_edge_and_lies_at_the_defect,_from_the_conduction_edge_eV": {"r²SCAN": -0.69, "HSE06": -1.92, "DD-PBE0": -2.78, "HSE06, relaxed": -1.74}, "formation_energy_eV": {"r²SCAN": -0.07, "HSE06": 0.19, "DD-PBE0": -0.2, "HISS": -0.38, "HSE06, relaxed": 0.13}, "of_which_the_images'_correction_in_r²SCAN_eV": 0.09, "to_add_for_a_free_energy_eV": {"against": "0.2 bar of O₂", "100 °C": 0.69}}, {"charge": "−2", "starting_structures": "40", "it_is": "a peroxide ion", "bonds": ["O–O at 1.487 Å"], "its_anions": [{"atom": "O", "its_metals_(and_how_many_O_each_has)": "Zn at 1.97 Å (3 O), Zn at 2.04 Å (3 O), Ga at 2.20 Å (4 O)", "Bader_charge_e": -0.74}, {"atom": "O", "its_metals_(and_how_many_O_each_has)": "In at 2.14 Å (5 O), In at 2.36 Å (4 O)", "Bader_charge_e": -0.68}], "from_the_chosen_site_Å": 2.15, "film's_change": {"furthest_move": "O by 1.17 Å", "move_over_0.5_Å": "5 O, 1 Zn and 1 In", "bonds_broken": "3 In–O and 2 Zn–O", "bonds_made": "2 In–O and 2 Zn–O"}, "atoms_within_3.5_Å_xyz": "O -0.53 0.15 -0.50; O 0.53 -0.15 0.50; Zn -0.52 -1.36 -1.76; Zn -0.06 1.92 -1.40; In 0.32 1.56 1.78; Ga -2.29 1.24 0.23; In 0.22 -2.32 1.36; O 0.18 -2.65 -0.61; O -1.73 0.92 2.00; O -0.96 2.69 0.21; O -2.49 1.20 -1.64; O 1.72 2.47 -1.37; O 1.37 0.17 3.14", "its_own_atoms'_wavenumbers_cm⁻¹": [843, 550, 459, 354, 267, 210], "highest_filled_Kohn–Sham_level,_where_it's_over_the_valence_edge_and_lies_at_the_defect,_from_the_conduction_edge_eV": {"HSE06, relaxed": -1.93}, "formation_energy_eV": {"r²SCAN": -0.13, "HSE06": -0.12, "DD-PBE0": -0.88, "HISS": -1.17, "HSE06, relaxed": -0.2}, "of_which_the_images'_correction_in_r²SCAN_eV": 0.37, "to_add_for_a_free_energy_eV": {"against": "0.2 bar of O₂"}}], "between_the_charges'_forms_in_r²SCAN_Å": {"0 and −1": 0.6, "0 and −2": 1.5, "−1 and −2": 0.9}, "levels_from_the_conduction_edge_eV": {"(0/−2)": {"r²SCAN": -0.32, "HSE06": -0.56, "DD-PBE0": -0.93, "HISS": -1.04, "HSE06, relaxed": -0.56}, "(0/−1)": {"r²SCAN": -0.57, "HSE06": -0.81, "DD-PBE0": -1.18, "HISS": -1.29, "HSE06, relaxed": -0.79}, "(−1/−2)": {"r²SCAN": -0.06, "HSE06": -0.31, "DD-PBE0": -0.68, "HISS": -0.79, "HSE06, relaxed": -0.33}}, "correlation_energy_U,_the_second_electron's_level_less_the_first's_eV": {"r²SCAN": 0.51, "HSE06": 0.51, "DD-PBE0": 0.5, "HISS": 0.51, "HSE06, relaxed": 0.46}, "stablest_of_these_charges_at_the_conduction_edge,_before_any_hop": {"r²SCAN": "−2", "HSE06": "−2", "DD-PBE0": "−2", "HISS": "−2", "HSE06, relaxed": "−2"}, "those_methods_agree_on_it": true, "note_on_the_runs": "A run of rough relaxations has up to four, with the time of all and the steps of the longest.", "run_times": ["rough r²SCAN relaxations of a search, in our DFT code, 7 runs (163 atoms): 652 to 2,084 s each on 8 vCPUs (AMD EPYC, Intel Xeon).", "rough r²SCAN relaxations of a search, in our DFT code, 29 runs (161 to 163 atoms): 95 to 1,288 s each on 4 vCPUs (AMD EPYC, Intel Xeon).", "relaxations with a learned potential, and not DFT, 2 runs (163 atoms): 4 to 8 s each on one shared H100.", "r²SCAN relaxation and single point, in our DFT code (163 atoms): 479 s on 16 vCPUs (AMD EPYC).", "single points in HSE06, DD-PBE0, HISS, with the search for lower states, in our DFT code, 3 runs (163 atoms): 40 to 216 s each on one H100.", "HSE06 relaxation and single point, in our DFT code, 3 runs (163 atoms): 34 to 64 s each on one H100.", "r²SCAN force constants by finite differences, in our DFT code, 4 runs (161 to 163 atoms): 150 to 1,130 s each on 8 vCPUs (AMD EPYC, Intel Xeon).", "r²SCAN relaxation and single point, in our DFT code, 3 runs (161 to 163 atoms): 168 to 480 s each on 8 vCPUs (AMD EPYC).", "the molecule O₂ in each method, in our DFT code (2 atoms): 48 s on one H200.", "rough r²SCAN relaxations of a search, in our DFT code (161 atoms): 15 s on one H100.", "r²SCAN relaxation and single point, in our DFT code (161 atoms): 20 s on one H200.", "single points in HSE06, DD-PBE0, HISS, with the search for lower states, in our DFT code (161 atoms): 41 s on one H200.", "HSE06 relaxation and single point, in our DFT code (161 atoms): 20 s on one H200.", "single points in r²SCAN, HSE06, DD-PBE0, HISS, with the search for lower states, in our DFT code (161 atoms): 128 s on one H200.", "single points in HSE06, with the search for lower states, in our DFT code (161 atoms): 36 s on one H200."]}